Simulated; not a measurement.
{"what": "One Ar atom of 35 eV hits bare Ru(0001), along the normal, as an ion from a plasma would", "aimed_at": "point 1 of an evenly scattered sequence", "series": "Other records change one of the energy, the projectile, the angle, the aim and the surface.", "method": "Born–Oppenheimer dynamics on r²SCAN forces from plane-wave PAW DFT in VASP, at a cutoff of 400 eV, with the PAW files Ru_sv_GW and Ar_GW, the Γ point, Gaussian smearing of 0.2 eV and no dipole correction. Our script moved the atoms by velocity Verlet, with a varying time step. The slab was relaxed in r²SCAN, to forces of 0.02 eV/Å, and starts at rest, with no thermal or zero-point motion. The Ar arrives as a neutral atom with 35 eV far from the surface, and stands for an ion that has been neutralised on its way in. The atoms at the slab's back are on weak springs, with friction and a mass of at least 16 daltons, so that they take up the shock as a deep solid would. Atoms over 5.3 Å to the side of the first contact have a weaker friction, which takes up what would have spread sideways, unless the projectile has touched them or they're off their sites. Spin-polarised states are tried as atoms come loose, but only for H and for those with two or more unpaired electrons when free, and not always for fast ones, which can be taken out from 1 Å beyond a bond's length. If a trial's state is lower, and the atom or group that gains the moment is loose, that gets the difference back as motion, having been pulled back by too high a state. Otherwise the difference is lost. Whatever comes clear of the slab is taken out of the cell, and its energy is corrected for the rest of its way by calculating it and the slab apart. The run ends 60 fs after the last atom had 1 eV or was on its way out, or at a limit of time or steps. It goes on for up to 510 fs after the hardest collision while a halogen, or a projectile heavier than He, is driven in and most of the energy is potential, since it may then rebound. If a bond has changed, an atom other than H is over 2 Å from its place, or the slab has gained or lost an atom, it's then relaxed with its back held, which is a sudden quench.", "surface": "The slab was cut from the bulk crystal, with 5 atomic layers. The lowest 2 are held at the bulk's places. For this impact it was repeated sideways, to 2.33 times the area. The cell is Ru₁₄₀, over 176 Å², and 8.4 Å thick. Here only 28 atoms count as its back, and the rest are free.", "known_errors": "This is one trajectory, and no yield or mean. The first collision changes smoothly with the aim and the energy, but what leaves and what damage stays can change wholly with a shift of a few tenths of an Å, as a real surface's vibrations would bring. The surface is undamaged, where one under a plasma is soon disordered. The electrons stay in their ground state, so an ion's neutralisation energy and any heating of the electrons are left out. Along the part of its path that lies no more than 1 Å outside the slab, Lindhard and Scharff's formula puts the projectile's loss to them at 0.5 eV (1% of its energy), which is only a rough guide for so slow an atom. The usual cells' sizes and frictions were tested with the learned potential NEP89 and a ZBL repulsion, on 780 impacts of Ar at 25 to 75 eV on 13 surfaces, against cells of about 800 to 1,500 atoms, which for the amorphous ones were wider but no deeper. The projectile's fate was the same in 97%, and the energy that it kept differed by a mean 0.4% of the impact's. Where either cell lost an atom off its top, both lost as many in about 70%. The counts of broken bonds differed by 28% of their mean. In r²SCAN this method passed our check against measured scattering and trapping of noble gases on Pt and W, which doesn't test damage or sputtering. For Xe of 4 to 14 eV on Pt(111), the 89 of 96 trajectories that left at the measured angles lost a mean 47% of their energy, against 53% measured at 800 K (Rettner, Barker and Bethune, Phys. Rev. Lett. 67, 2183 (1991), read off a later replot). Their mean error was 11% of the loss, and 34% of its larger changes, of which 94% had the right sign. That met the mark that we had set beforehand. Of He atoms of 8, 15 and 25 eV on W(100), in a narrower cell of 64 atoms with the c(2×2) reconstruction, 0 of 32, 4 of 32, 9 of 32 weren't reflected, which a thin slab and a short run overstate, against 1%, 6%, 20% measured (van Gorkum and Kornelsen, Radiat. Eff. 52, 25 (1980)). That met the mark that we had set beforehand.", "depths": "Depths count down from the host's top, which is the highest atom of its own elements in the slab at rest, outside any loose molecule, and are negative above that. Bonds are judged by distance.", "first_atoms_near_the_line_of_flight_in_r²SCAN": [{"atom": "Ru", "depth_Å": 0.0, "off_the_line_by_Å": 0.77, "bonded_to": "9 Ru", "its_shortest_bond_Å": 2.57, "Bader_charge_e": -0.06}, {"atom": "Ru", "depth_Å": 2.05, "off_the_line_by_Å": 1.3, "bonded_to": "12 Ru", "its_shortest_bond_Å": 2.57, "Bader_charge_e": 0.07}, {"atom": "Ru", "depth_Å": 2.05, "off_the_line_by_Å": 1.39, "bonded_to": "12 Ru", "its_shortest_bond_Å": 2.57, "Bader_charge_e": 0.07}, {"atom": "Ru", "depth_Å": 4.2, "off_the_line_by_Å": 0.77, "bonded_to": "12 Ru", "its_shortest_bond_Å": 2.65, "Bader_charge_e": -0.01}], "outcome_in_r²SCAN": "The Ar is reflected, and keeps 14.79 eV (42.3% of its energy). Nothing else leaves within 159 fs. No bond is left broken or new.", "the_trajectory_in_r²SCAN": {"fs": 159, "steps": 79, "the_projectile's_greatest_depth_Å": -0.94, "its_closest_approaches_Å": {"Ru": 1.47}, "what_came_clear": [{"what": "Ar", "through": "the top", "clear_after_fs": 93, "kinetic_energy_far_away_eV": 14.79, "degrees_from_the_normal": 35, "turned_by_degrees": 145, "cost_of_the_rest_of_its_way_when_taken_out_eV": 0.02}], "greatest_kinetic_energy_of_one_of_the_slab's_atoms_eV": {"Ru": {"in_the_trajectory": 13.04, "from_a_head-on_collision_of_two_free_atoms": 28.42}}, "where_the_energy_is_at_the_end_eV": {"the_motion_of_all_that_left": 14.79, "the_motion_of_all_that_stayed": 7.07, "potential_energy": 11.4, "taken_up_by_friction": 1.79, "lost_by_the_total's_error": -0.05}, "some_steps": {"columns": ["fs", "the projectile's depth, Å", "its kinetic energy, eV", "its nearest atom, Å", "the slab's kinetic energy, eV", "the potential energy, eV"], "rows": [[1.0, -4.02, 35.02, "Ru 4.09", 0.0, -0.03], [6.0, -3.37, 34.95, "Ru 3.46", 0.0, -0.02], [11.0, -2.72, 34.74, "Ru 2.83", 0.0, 0.16], [16.0, -2.07, 33.55, "Ru 2.21", 0.0, 1.34], [21.4, -1.43, 24.01, "Ru 1.64", 0.33, 10.51], [25.3, -1.09, 10.01, "Ru 1.47", 4.17, 20.91], [29.5, -0.96, 10.4, "Ru 1.69", 11.86, 12.53], [38.6, -1.01, 9.34, "Ru 1.81", 12.12, 13.59], [56.1, -1.92, 13.95, "Ru 2.58", 12.09, 8.97], [64.0, -2.45, 14.56, "Ru 2.98", 10.88, 9.57], [71.7, -2.98, 14.77, "Ru 3.28", 8.59, 11.66], [87.1, -4.04, 14.81, "Ru 4.14", 8.06, 12.12], [129.3, null, null, null, 5.2, 14.42]]}}, "the_hardest_collision": {"about": "The step with the greatest force on the projectile, before anything had left. Its potential energy counts from the slab at rest and the projectile far away, and is a single point in each method on r²SCAN's structures. ", "fs": 25.3, "depth_Å": -1.09, "nearest_atom": "Ru", "distance_Å": 1.47, "r²SCAN_force_eV_per_Å": 73.8, "the_projectile's_kinetic_energy_eV": 10.01, "potential_energy_eV": {"r²SCAN": 20.91, "r²SCAN+rVV10": 20.69, "PBEsol": 20.0, "RPBE": 21.81}, "the_methods'_spread": "1.81 eV, which is 5% of the impact's energy"}, "starting_structure": {"about": "36 atoms at and beneath the first contact, relaxed in r²SCAN. All places are in Cartesian Å, with x and y from the aim, and z from the host's top. The line of flight crosses x = y = 0 at z = 2.00.", "cell": [[9.343, -10.788, 0.0], [14.014, 2.697, 0.0], [0.0, 0.0, 22.4]], "atoms": ["Ru -0.77 -0.04 0.00", "Ru 1.57 1.30 0.00", "Ru 1.57 -1.39 0.00", "Ru -0.77 2.65 0.00", "Ru -0.77 -2.74 0.00", "Ru -3.10 1.30 0.00", "Ru -3.10 -1.39 0.00", "Ru 3.90 -0.04 0.00", "Ru 1.57 4.00 0.00", "Ru 1.57 -4.09 0.00", "Ru 3.90 2.65 0.00", "Ru 3.90 -2.74 0.00", "Ru -3.10 4.00 0.00", "Ru -3.10 -4.09 0.00", "Ru -0.77 5.35 0.00", "Ru 0.01 1.30 -2.05", "Ru 0.01 -1.39 -2.05", "Ru -2.33 -0.04 -2.05", "Ru 2.35 -0.04 -2.05", "Ru -2.33 2.65 -2.05", "Ru 2.35 2.65 -2.05", "Ru -2.33 -2.74 -2.05", "Ru 2.35 -2.74 -2.05", "Ru 0.01 4.00 -2.05", "Ru 0.01 -4.09 -2.05", "Ru -4.66 1.30 -2.05", "Ru 4.68 1.30 -2.05", "Ru -4.66 -1.39 -2.05", "Ru 4.68 -1.39 -2.05", "Ru -0.77 -0.04 -4.20", "Ru 1.57 1.30 -4.20", "Ru 1.57 -1.39 -4.20", "Ru -0.77 2.65 -4.20", "Ru -0.77 -2.74 -4.20", "Ru -3.10 1.30 -4.20", "Ru -3.10 -1.39 -4.20"]}, "run_times": ["a relaxation in VASP, with no result: 5,925 s on 32 vCPUs (AMD EPYC).", "r²SCAN relaxation in VASP (140 atoms): 9,055 s on 32 vCPUs (Intel Xeon).", "single points of a free atom or molecule in VASP, in several spin states (r²SCAN) (1 atoms): 32 s on 16 vCPUs (AMD EPYC).", "a leg of a r²SCAN trajectory in VASP, 3 runs (141 atoms): 11,177 to 12,408 s each on 32 vCPUs (AMD EPYC, Intel Xeon).", "single points in VASP (r²SCAN, r²SCAN+rVV10, PBEsol, RPBE), 2 runs (140 to 141 atoms): 2,827 to 3,000 s each on 32 vCPUs (AMD EPYC).", "single points of a free atom or molecule in VASP, in several spin states (r²SCAN, r²SCAN+rVV10, PBEsol, RPBE) (1 atoms): 54 s on 16 vCPUs (AMD EPYC).", "r²SCAN relaxation in VASP, after an impact (140 atoms): 6,022 s on 32 vCPUs (AMD EPYC).", "r²SCAN single point in VASP, with Bader's charges by critic2 (140 atoms): 2,023 s on 32 vCPUs (AMD EPYC)."]}